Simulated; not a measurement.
{"series": "Reductive elimination of H–NiPr2 from MH(NiPr2), in the gas", "what_changes": "the central atom, M", "about": "These values are gathered from the members' own records, and the series may have further members that aren't given here. A pair of members is compared in the methods that have both. The methods disagree on it if two put it in opposite orders, each by more than any stated margin, and it's otherwise too close to tell if one is within that margin. Signs are counted likewise. A percentage is null where the mean size is within the margin. Agreement between methods doesn't show that they're right.", "quantities": [{"quantity": "the reaction's enthalpy at 298 K, in kJ/mol", "methods_and_checks": ["Single points, in Gaussian bases, on PBE0-D3(BJ) structures, with shared vibrational and spin–orbit terms. CCSD(T) is in a triple-zeta basis, with MP2's correction to quadruple zeta. A member may never have been made. The check that follows covers only the members that are marked as within it. On 16 measured enthalpies of reductive elimination (of H2, CH4, SiH4 or a halogen, mostly from groups 13 and 14), ωB97M-V is off by a mean of 11 kJ/mol (3.7%), and passes the marks that were set beforehand."], "members": [{"member": "ZnH(NiPr2)", "note": "In ωB97M-V, the saddle is a mixture of spins (⟨S²⟩ is 0.31, against 0.00 for a pure singlet), and its energy isn't corrected for that.", "ωB97M-V": 1.9, "PBE0-D3(BJ)": 3.0, "r²SCAN-D4": 26.0, "ωB97M(2)": 12.3, "CCSD(T)": 25.3}, {"member": "SeH(NiPr2)", "ωB97M-V": 107.8, "PBE0-D3(BJ)": 120.5, "r²SCAN-D4": 118.8, "ωB97M(2)": 118.1, "CCSD(T)": 111.0}, {"member": "TeH(NiPr2)", "note": "Te has a degenerate ground state, whose spin–orbit lowering (about 27 kJ/mol to first order) is treated only roughly, and may be missed in part or wholly. Every method shares that error.", "ωB97M-V": 38.6, "PBE0-D3(BJ)": 51.2, "r²SCAN-D4": 44.2, "ωB97M(2)": 49.7, "CCSD(T)": 45.6}], "agreement": {"margin": 4.0, "all methods": {"on_each_member's_sign": {"agree": 2, "disagree": 0, "too_close_to_tell": 1}, "on_each_pair's_order": {"agree": 3, "disagree": 0}}, "PBE0-D3(BJ) against ωB97M-V": {"on_each_member's_sign": {"agree": 2, "disagree": 0, "too_close_to_tell": 1}, "on_each_pair's_order": {"agree": 3, "disagree": 0}, "mean_difference": 8.8, "mean_absolute_difference_as_percent_of_the_mean_size": 17.8, "mean_absolute_difference_in_changes_between_members_as_percent_of_their_mean_size": 11.0}, "r²SCAN-D4 against ωB97M-V": {"on_each_member's_sign": {"agree": 2, "disagree": 0, "too_close_to_tell": 1}, "on_each_pair's_order": {"agree": 3, "disagree": 0}, "mean_difference": 13.6, "mean_absolute_difference_as_percent_of_the_mean_size": 27.4, "mean_absolute_difference_in_changes_between_members_as_percent_of_their_mean_size": 17.5}, "ωB97M(2) against ωB97M-V": {"on_each_member's_sign": {"agree": 2, "disagree": 0, "too_close_to_tell": 1}, "on_each_pair's_order": {"agree": 3, "disagree": 0}, "mean_difference": 10.6, "mean_absolute_difference_as_percent_of_the_mean_size": 21.4, "mean_absolute_difference_in_changes_between_members_as_percent_of_their_mean_size": 0.8}, "CCSD(T) against ωB97M-V": {"on_each_member's_sign": {"agree": 2, "disagree": 0, "too_close_to_tell": 1}, "on_each_pair's_order": {"agree": 3, "disagree": 0}, "mean_difference": 11.2, "mean_absolute_difference_as_percent_of_the_mean_size": 22.7, "mean_absolute_difference_in_changes_between_members_as_percent_of_their_mean_size": 19.1}}}, {"quantity": "the saddle point's enthalpy over the separate reactants at 298 K, in kJ/mol", "methods_and_checks": ["Single points, in Gaussian bases, on PBE0-D3(BJ) structures, with shared vibrational and spin–orbit terms. CCSD(T) is in a triple-zeta basis, with MP2's correction to quadruple zeta. A member may never have been made. The check that follows covers only the members that are marked as within it. A check on 9 measured activation energies (of β-hydride elimination from alkyls of B, Al and Ga, and of the decay of SiH4, Si2H6 and GeH4) missed its marks, as only 5 gave a saddle in PBE0. With ωB97M-V added for such saddles, 9 of the same cases give one, and ωB97M-V is off by a mean of 10 kJ/mol (6.3%), and most on Si2H6, whose saddle lies under its products. Its changes between like molecules are 83% off, and too few are clear for a verdict."], "members": [{"member": "ZnH(NiPr2)", "note": "In ωB97M-V, the saddle is a mixture of spins (⟨S²⟩ is 0.31, against 0.00 for a pure singlet), and its energy isn't corrected for that.", "ωB97M-V": 269.2, "PBE0-D3(BJ)": 248.0, "r²SCAN-D4": 237.1, "ωB97M(2)": 270.9, "CCSD(T)": 245.6}, {"member": "SeH(NiPr2)", "note": "The saddle is a singlet, and leads to products of that spin or to their complex. Reaching the triplet product needs a change of spin, and a saddle in that spin may lie lower.", "ωB97M-V": 137.2, "PBE0-D3(BJ)": 130.2, "r²SCAN-D4": 120.7, "ωB97M(2)": 131.8, "CCSD(T)": 127.1}, {"member": "TeH(NiPr2)", "note": "The saddle is a singlet, and leads to products of that spin or to their complex. Reaching the triplet product needs a change of spin, and a saddle in that spin may lie lower. Te has a degenerate ground state, whose spin–orbit lowering (about 27 kJ/mol to first order) is treated only roughly, and may be missed in part or wholly. Every method shares that error.", "ωB97M-V": 138.6, "PBE0-D3(BJ)": 127.2, "r²SCAN-D4": 119.1, "ωB97M(2)": 131.7, "CCSD(T)": 127.1}], "agreement": {"margin": 4.0, "all methods": {"on_each_member's_sign": {"agree": 3, "disagree": 0}, "on_each_pair's_order": {"agree": 2, "disagree": 0, "too_close_to_tell": 1}}, "PBE0-D3(BJ) against ωB97M-V": {"on_each_member's_sign": {"agree": 3, "disagree": 0}, "on_each_pair's_order": {"agree": 2, "disagree": 0, "too_close_to_tell": 1}, "mean_difference": -13.2, "mean_absolute_difference_as_percent_of_the_mean_size": 7.3, "mean_absolute_difference_in_changes_between_members_as_percent_of_their_mean_size": 10.8}, "r²SCAN-D4 against ωB97M-V": {"on_each_member's_sign": {"agree": 3, "disagree": 0}, "on_each_pair's_order": {"agree": 2, "disagree": 0, "too_close_to_tell": 1}, "mean_difference": -22.7, "mean_absolute_difference_as_percent_of_the_mean_size": 12.5, "mean_absolute_difference_in_changes_between_members_as_percent_of_their_mean_size": 11.8}, "ωB97M(2) against ωB97M-V": {"on_each_member's_sign": {"agree": 3, "disagree": 0}, "on_each_pair's_order": {"agree": 2, "disagree": 0, "too_close_to_tell": 1}, "mean_difference": -3.53, "mean_absolute_difference_as_percent_of_the_mean_size": 2.6, "mean_absolute_difference_in_changes_between_members_as_percent_of_their_mean_size": 6.5}, "CCSD(T) against ωB97M-V": {"on_each_member's_sign": {"agree": 3, "disagree": 0}, "on_each_pair's_order": {"agree": 2, "disagree": 0, "too_close_to_tell": 1}, "mean_difference": -15.1, "mean_absolute_difference_as_percent_of_the_mean_size": 8.3, "mean_absolute_difference_in_changes_between_members_as_percent_of_their_mean_size": 10.2}}}]}